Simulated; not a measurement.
{"step": "H2* → 2 H*", "covered_by": "PF3*, 3 in the cell, or 2.9 a nm²", "face": "δ-Ni₂Si(100)", "about": "Part of a network of reactions for the thermal atomic layer deposition of Ni2Si on itself. The slab was cut from the crystal at rev-vdW-DF2's lattice (a = 5.016, b = 3.715, c = 7.040 Å), and is 6.9 Å thick, with its lowest 44% of atoms held and Ni outermost. In rev-vdW-DF2 it had the lowest surface energy, by only 1 to 3%, of 57 endings of 9 low-index faces that aren't polar, each in its smallest cell, at chemical potentials midway between those of the film's equilibria with its two neighbouring solids. In rev-vdW-DF2's tests of this slab with Cl, CO and an adatom, a finer k-mesh than the energies' moved an energy of adsorption by up to 0.007 eV (0.5%), a wider cell (where the site was the same) by 0.009 eV (0.7%), and more held layers by 0.07 eV (5.0%), where the percentages are of those energies' mean size. The film is taken to be this form of the crystal, though it may grow in another, or be amorphous.", "method": "Plane-wave PAW DFT in our DFT code. rev-vdW-DF2 made the structures and vibrations, from starts that learned potentials proposed, and r²SCAN+rVV10, optB88-vdW and RPBE are single points on those structures. optB88-vdW is close kin to rev-vdW-DF2, so their agreement shows little. RPBE has no dispersion, so it binds large fragments too weakly, to the slab and to each other. A star marks what is adsorbed. Energies are electronic, with no zero-point energy unless they say so. PET-MAD ran with D3 dispersion. The slab is Ni48Si24, with its lowest 32 atoms held, in a cell of 1.05 nm² by 22.5 Å, with a dipole correction. Its k-mesh is 2×2 shifted for structures and 3×3 for energies, which are extrapolated from a Gaussian smearing of 0.2 eV. Each energy had a search for lower electronic states. rev-vdW-DF2's also tested for a magnet, and the other methods have spin only where it found one. In a bond or a structure the slab's atoms are marked (s) and the layer's (l), and z is from the slab's highest atom under the layer alone. Atoms count as bonded within 1.22 times the sum of their covalent radii plus 0.1 Å, and hollows of different stacking aren't told apart. Wavenumbers are with the slab held still, so by the reduced mass the stretch of a bond to one of its atoms is too low, by up to about half where that atom is much the lighter. The layer is held still too, so the stretch of a heavy atom's bond to one of its light atoms can be several times too low. The layer's copies are spectators, and whatever the equation names is added to them. Every structure has that same count, which stay whole on the slab but are arranged anew, and its energy is taken against the layer alone, as its own search arranged it, which needn't be the lowest way. What is added can squeeze the spectators into the rest of a small cell, which can cost more than on a wide face at this coverage. Only a metal atom that is added, bare or in a complex, may bond to spectators, and not if one of its ligands is their like. Any other bond to one counts as another species, and so as another step. Whether such a layer would form, or last at a process's temperature, isn't tested here. Each reactant and product is at its lowest found, in a cell of its own with the whole layer. But H2* was sought by landing the free molecule, so a lower form may lie behind a barrier. A path may pass through such a form, and the values still count from the given one.", "the_layer_alone_in_rev-vdW-DF2": {"copies_by_their_bonds": {"P to 1 Ni": 3}}, "search": "The learned potential PET-MAD began 18 scans and 40 guesses with the bonds half made, tried tops in 80 further arrangements of the spectators, and refined the lowest. DFT tried 3 of its lowest paths, and a lower one may exist. Moves between sites, of the spectators too, are taken to be faster than the step.", "known_errors": ["Against 15 barriers of small molecules on Ru, Rh, Ir and NiAl, derived from measurements (three are those of functionals that match molecular beams, one of them RPBE), the mean absolute error was 0.41 eV (46% of the mean size) in rev-vdW-DF2, 0.50 (55%) in r²SCAN+rVV10, 0.35 (39%) in optB88-vdW and 0.16 (18%) in RPBE. On average rev-vdW-DF2 put the 7 from the gas 0.56 eV (77%) too low, the 5 splittings on the surface 0.29 eV (31%) too low and the 3 recombinations 0.28 eV (22%) too high. In rev-vdW-DF2, 29 differences between them of over 0.2 eV (0.87 on average) were 58% off, and 86% had the right sign. So rev-vdW-DF2 missed our pass mark (0.2 eV and 25%, with differences under 50% off and 85% right in sign). RPBE met it. Trends between faces are barely tested. No measured case had a halogen, a precursor or a large ligand, or was on Mo or a silicide.", "That check is of clean faces. Among spectators only two values were checked, water's binding among O on Ru and CO's barrier to burning among O on Rh (with 0.44 of a layer, against the measured 0.5), and the mean absolute error was 0.18 eV (20% of the mean size) in rev-vdW-DF2, 0.33 (37%) in r²SCAN+rVV10, 0.18 (21%) in optB88-vdW and 0.27 (30%) in RPBE. These are too few for a pass.", "A lower arrangement may exist. A fragment that is no step's reactant has seldom had such a start.", "Of 161 random states and tops on covered faces, a search twice as long from another seed found one lower by over 0.1 eV for 29 (18%), by 1.12 eV at most, and only a higher one for 25. It found one for 1 of the 2 that had none.", "In 14 random cases with no spin in the narrower cells, VASP's r²SCAN+rVV10 gave the saddles' heights over their two ends within 0.008 eV of this program's on average (1.0% of their mean size), and 0.04 eV at worst."], "outcome": "The top is a saddle that was converged on DFT's forces, with a negative curvature along its mode. DFT relaxations from its two sides gave the structures before and after it. Those could stop at 0.05 eV/Å, so either may be a shelf and no true minimum.", "top_above_the_reactants_eV": {"covered": {"rev-vdW-DF2": 0.4, "r²SCAN+rVV10": 0.39, "optB88-vdW": 0.45, "RPBE": 0.44, "range": "0.06 eV, 14% of their mean size (0.06 eV without RPBE)"}, "clean": {"rev-vdW-DF2": 0.44, "r²SCAN+rVV10": 0.41, "optB88-vdW": 0.48, "RPBE": 0.48}}, "top_above_the_free_molecule_eV": {"covered": {"rev-vdW-DF2": -0.21, "r²SCAN+rVV10": -0.39, "optB88-vdW": -0.11, "RPBE": 0.14, "range": "0.53 eV, 249% of their mean size (0.28 eV without RPBE)", "signs": "differ, but only by RPBE's"}, "clean": {"rev-vdW-DF2": -0.14, "r²SCAN+rVV10": -0.32, "optB88-vdW": -0.04, "RPBE": 0.1}}, "top_above_the_products_eV": {"covered": {"rev-vdW-DF2": 0.43, "r²SCAN+rVV10": 0.39, "optB88-vdW": 0.45, "RPBE": 0.54, "range": "0.15 eV, 33% of their mean size (0.06 eV without RPBE)"}, "clean": {"rev-vdW-DF2": 0.4, "r²SCAN+rVV10": 0.37, "optB88-vdW": 0.4, "RPBE": 0.47}}, "reaction_energy_eV": {"covered": {"rev-vdW-DF2": -0.03, "r²SCAN+rVV10": 0.0, "optB88-vdW": 0.0, "RPBE": -0.1, "range": "0.10 eV, of values near zero (0.03 eV without RPBE)", "signs": "too near zero to tell"}, "clean": {"rev-vdW-DF2": 0.04, "r²SCAN+rVV10": 0.05, "optB88-vdW": 0.09, "RPBE": 0.01}}, "rise_of_the_top_from_the_clean_face_eV": {"rev-vdW-DF2": -0.07, "r²SCAN+rVV10": -0.08, "optB88-vdW": -0.07, "RPBE": 0.04, "range": "0.12 eV, of values near zero (0.01 eV without RPBE)", "signs": "differ, but only by RPBE's"}, "entrance": "PET-MAD pressed the molecule through the layer onto the slab and lifted it off in several ways, and DFT relaxed only the highest point of the lowest one or two, with the height of its centre held and springs that keep its bonds from stretching far, which can raise it. A point whose layer then moved by over 0.8 Å is passed over, so the easiest way in may be lower. It lay 5.1 Å from the slab, and at -0.03 eV against the free molecule in rev-vdW-DF2. So no clear barrier over the gas was seen, but the potential may hide one further in. The layer moved by up to 0.5 Å in that relaxation, so a point further in may lie higher.", "rates": {"about": "By transition-state theory, at kT/h over the highest in free energy of the top and the two sides, with no tunnelling, diffusion or count of equivalent paths. Where two fragments meet, a constant is per site, and is to be multiplied by both coverages. The adsorbate's atoms vibrate harmonically on a rigid slab, with imaginary modes and those under 50 cm⁻¹ raised to that, which understates the entropy of what is loosely bound. They leave out the layer's own vibrations and the entropy of its arrangements.", "°C": [200, 300, 400], "forward": {"rev-vdW-DF2_zero_point_change_to_the_top_eV": -0.11, "rev-vdW-DF2_prefactor_over_the_top_at_300_°C_per_s": "1.0e+13", "log10_rate_constant_per_s": {"rev-vdW-DF2": [9.8, 10.4, 10.8], "r²SCAN+rVV10": [10.0, 10.6, 11.0], "optB88-vdW": [9.3, 10.0, 10.5], "RPBE": [9.4, 10.1, 10.6], "range": [0.7, 0.6, 0.5], "range_without_RPBE": [0.7, 0.6, 0.5]}}, "backward": {"rev-vdW-DF2_zero_point_change_to_the_top_eV": -0.04, "rev-vdW-DF2_prefactor_over_the_top_at_300_°C_per_s": "1.4e+13", "log10_rate_constant_per_s": {"rev-vdW-DF2": [8.9, 9.7, 10.3], "r²SCAN+rVV10": [9.3, 10.1, 10.6], "optB88-vdW": [8.7, 9.5, 10.1], "RPBE": [7.7, 8.7, 9.5], "range": [1.6, 1.4, 1.1], "range_without_RPBE": [0.6, 0.6, 0.5]}}, "from_the_gas": {"about": "Of an ideal gas that is trapped at every collision, and then either leaves or takes this step, on 15 sites a nm². It assumes a free way to where the path begins, which may be a ready hole in the layer, so the real chance may be orders of magnitude lower.", "collisions_per_site_and_s_at_10_Pa": [57000.0, 52000.0, 48000.0], "log10_chance_per_collision_if_the_way_in_is_free": {"rev-vdW-DF2": [-0.1, -0.2, -0.3], "r²SCAN+rVV10": [0.0, 0.0, 0.0], "optB88-vdW": [-0.6, -0.7, -0.8], "RPBE": [-3.1, -2.8, -2.6], "range": [3.1, 2.8, 2.6], "range_without_RPBE": [0.6, 0.7, 0.8]}}}, "in_rev-vdW-DF2": {"apart": {"H2*": "H to 1 Ni (×2)", "H*": "H to 2 Ni"}, "along_the_path": {"before": {"eV_against_the_top_on_the_structures_mesh": -0.38, "parting_H1–H2_Å": 0.84, "bonded": "H to 1 Ni (×2)"}, "top": {"eV_against_the_top_on_the_structures_mesh": 0.0, "parting_H1–H2_Å": 1.39, "bonded": "H to 1 Ni (×2)"}, "after": {"eV_against_the_top_on_the_structures_mesh": -0.29, "parting_H1–H2_Å": 2.77, "bonded": "H to 2 Ni; H to 1 Ni and 1 Si"}}, "at_the_top": {"bonds_to_the_slab_Å": {"H1–Ni(s)": [1.52], "H2–Ni(s)": [1.49]}, "bader_charge_e": -0.14, "bader_charges_e": {"H1": -0.06, "H2": -0.08}, "work_function_eV": {"the_layer_alone": 5.45, "with_it": 5.51}, "wavenumbers_cm-1": "847i 297 363 469 1761 1915", "to_the_nearest_spectators_Å": ["H1–F(l) 2.78", "H1–F(l) 2.78", "H1–F(l) 4.86"], "structure_Å": "H1 0.00 0.00 0.95; H2 -0.90 -0.95 1.41; Ni(s) -0.77 -0.82 -0.06; F(l) 1.59 -1.59 2.58; F(l) -1.66 1.53 2.57; F(l) 3.91 2.40 2.53"}}, "run_times": ["a search for a fragment's layers with the learned potential PET-MAD (120 atoms): 4,139 s on 16 vCPUs (AMD EPYC).", "anneals by molecular dynamics, and relaxations with a learned potential, and not DFT (84 atoms): 119 s on one shared H100.", "relaxations with a learned potential, and not DFT (84 atoms): 1 s on one shared H100.", "rev-vdW-DF2 relaxation of a slab in our DFT code, 4 runs (84 atoms): 105 to 197 s each on 16 vCPUs (AMD EPYC).", "rev-vdW-DF2 single point on a slab in our DFT code, with a search for lower electronic states, 3 runs (84 to 86 atoms): 38 to 391 s each on 16 vCPUs (AMD EPYC).", "a search for a fragment's poses with the learned potential PET-MAD (74 atoms): 314 s on 16 vCPUs (AMD EPYC).", "a search for a step's saddles with the learned potential PET-MAD, 2 runs (74 to 86 atoms): 537 to 1,707 s each on 16 vCPUs (AMD EPYC).", "a search for a fragment's poses among spectators with the learned potential PET-MAD (86 atoms): 648 s on 16 vCPUs (AMD EPYC).", "rev-vdW-DF2 search for a saddle and its ends in our DFT code, with the learned potential PET-MAD choosing the steps (86 atoms): 714 s on 16 vCPUs (AMD EPYC).", "r²SCAN+rVV10 single point on a slab in our DFT code, with a search for lower electronic states, 2 runs (84 to 86 atoms): 178 to 310 s each on 16 vCPUs (AMD EPYC, Intel Xeon).", "optB88-vdW single point on a slab in our DFT code, with a search for lower electronic states, 2 runs (84 to 86 atoms): 66 to 81 s each on 16 vCPUs (AMD EPYC, Intel Xeon).", "RPBE single point on a slab in our DFT code, with a search for lower electronic states, 2 runs (84 to 86 atoms): 46 to 116 s each on 16 vCPUs (AMD EPYC, Intel Xeon).", "rev-vdW-DF2 force constants of an adsorbate by finite differences in our DFT code (86 atoms): 145 s on 16 vCPUs (AMD EPYC)."]}